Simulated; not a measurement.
{"formula": "La2Te", "space_group": "I4/mmm", "property": "electric field gradients and quadrupole couplings", "method": {"name": "r²SCAN+rVV10", "program": "dft", "known_error": "In our tests on 74 crystals, 83 quadrupole couplings of various elements lay typically 10% from the measured ones, and within 25% four times in five, though small ones can be far off."}, "notes": ["The gradients are for atoms at rest. Vzz is the tensor's principal value of largest size. A coupling is the size of eQVzz/h, for the isotope's tabulated quadrupole moment Q (Stone, IAEA, INDC(NDS)-0833, 2021). A site's number counts its element's sites in the structure's order.", "Spin–orbit coupling is left out, which can move the gradients at and beside Te. In our tests it moved some heavy elements' by next to nothing, and Bi's in Bi₂Se₃ by over half."], "caution": "Some of these results are doubtful; see the notes after them.", "values": {"sites": {"La1": {"Vzz_1e21_V_per_m2": -14.8, "asymmetry": 0.37, "Vzz_axis": "along c", "isotope": "139La", "quadrupole_coupling_size_MHz": 73.6, "highest_NQR_line_MHz": 15.5}, "La2": {"Vzz_1e21_V_per_m2": -4.57, "asymmetry": 0.0, "Vzz_axis": "along c (towards a neighbouring Te)", "isotope": "139La", "quadrupole_coupling_size_MHz": 22.8, "highest_NQR_line_MHz": 4.88}, "Te": {"Vzz_1e21_V_per_m2": 1.54, "asymmetry": 0.0}}}, "structure": {"cell": {"a": 4.581, "c": 18.156}, "sites": [["La", "4c", 0, 0.5, 0], ["La", "4e", 0, 0, 0.1791], ["Te", "4e", 0, 0, 0.3617]], "relaxed_in": "r²SCAN+rVV10", "starting_structure": "a calculated one from the Alexandria database"}, "ground_state": {"method": "r²SCAN+rVV10", "program": "dft", "energy_above_hull_meV_per_atom": 0, "magnetic_order": "none"}, "notes_on_the_results": {"notes": ["At Te, a coarser mesh of k-points may change the gradient by up to a quarter, or by 0.04 × 10²¹ V/m² where it is small."]}, "run_times": {"this_property": ["r²SCAN+rVV10 single point with electric field gradients (6 atoms, 2,352 k-points): 13 s on 16 vCPUs (AMD EPYC).", "r²SCAN+rVV10 single point with electric field gradients (6 atoms, 1,125 k-points): 32 s on 4 vCPUs (AMD EPYC).", "Together these used 5.6 vCPU-minutes."]}}